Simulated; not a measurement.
{"material": "amorphous Zr₇₀Y₂₁Hf₉ oxynitride with 8% N", "nominal_atomic_percent": {"Hf": 3.19, "N": 5.17, "O": 59.4, "Y": 7.44, "Zr": 24.8}, "how_its_cells_were_made": "The learned potential PET-MAD-S 1.6 cooled 6 melts of about 100 atoms (starting temperature 3400 to 4300 K) at 74 to 260 K/ps, with its pressure corrected to DFT's, to 45% of their starting temperature, and then to 300 K in a few ps. VASP, in r²SCAN+rVV10 without spin, then relaxed each glass's atoms and volume at 0 K. Springs kept the hot anions from pairing. So fast a quench leaves more disorder than a real glass has, and the composition may really crystallise or unmix.", "cell": "Number 5 of 6. One cell's values scatter about the glass's.", "atoms_in_the_cell": {"Hf": 3, "N": 5, "O": 59, "Y": 7, "Zr": 25}, "structure": {"method": "A learned potential's quench, last relaxed in r²SCAN+rVV10 by our DFT code.", "cubic_cell_side_angstrom": 10.869, "positions_angstrom": {"Hf": [[7.16, 6.28, 3.86], [4.11, 0.05, 8.28], [0.51, 0.78, 8.31]], "N": [[0.1, 8.03, 4.65], [0.48, 6.89, 2.12], [2.48, 0.82, 9.4], [8.19, 1.87, 4.23], [6.03, 7.39, 2.45]], "O": [[5.35, 10.1, 4.36], [8.82, 4.22, 8.91], [8.91, 4.01, 0.71], [8.18, 10.44, 5.98], [8.0, 0.93, 10.12], [3.34, 5.86, 10.16], [10.11, 4.74, 2.79], [0.31, 10.16, 9.84], [6.83, 9.33, 10.77], [2.79, 2.4, 1.96], [5.97, 9.63, 7.67], [10.78, 2.06, 9.9], [6.1, 1.33, 5.81], [5.4, 7.29, 9.87], [8.54, 9.39, 8.65], [1.06, 0.76, 1.07], [1.07, 4.22, 0.42], [1.8, 7.98, 10.38], [0.16, 9.96, 7.1], [8.64, 9.41, 3.6], [1.87, 7.82, 7.62], [7.44, 4.31, 3.31], [7.13, 6.38, 7.92], [0.39, 10.65, 4.12], [1.73, 5.32, 4.76], [8.69, 6.99, 2.64], [3.92, 2.91, 10.68], [8.99, 6.05, 5.14], [3.42, 7.45, 1.75], [2.62, 2.35, 4.7], [10.8, 4.6, 7.3], [8.16, 7.08, 0.04], [4.57, 7.18, 7.14], [9.53, 7.17, 7.59], [0.88, 1.72, 6.65], [3.72, 9.35, 9.47], [6.88, 7.75, 5.32], [10.83, 2.46, 3.9], [1.87, 3.5, 8.82], [9.61, 9.39, 1.11], [5.08, 2.44, 3.66], [3.68, 5.04, 1.96], [6.26, 2.08, 1.05], [3.58, 8.13, 4.58], [9.34, 1.19, 7.72], [1.85, 9.41, 2.05], [9.39, 1.33, 1.76], [5.74, 4.04, 8.67], [10.79, 6.13, 10.19], [6.77, 10.48, 2.14], [3.82, 1.83, 7.14], [5.45, 5.32, 4.86], [3.7, 4.56, 7.11], [4.14, 10.44, 1.04], [3.0, 10.82, 3.84], [3.63, 10.19, 6.45], [5.65, 1.0, 9.16], [5.96, 4.65, 0.73], [7.27, 4.2, 6.39]], "Y": [[1.7, 9.15, 5.75], [0.07, 8.18, 8.85], [10.0, 1.03, 5.51], [1.78, 3.68, 6.33], [7.24, 3.36, 10.27], [9.06, 8.41, 5.82], [3.58, 6.04, 3.91]], "Zr": [[4.14, 1.1, 5.15], [7.65, 0.18, 8.05], [5.05, 6.4, 0.81], [5.6, 5.34, 7.04], [10.82, 9.0, 2.83], [3.41, 7.43, 8.9], [5.23, 8.73, 5.98], [1.83, 6.22, 0.71], [1.53, 1.36, 3.23], [9.76, 0.39, 0.17], [9.6, 5.89, 1.1], [6.66, 3.09, 4.81], [0.01, 6.08, 4.08], [2.22, 9.99, 0.02], [1.93, 2.37, 0.06], [7.28, 7.88, 9.3], [3.87, 9.26, 2.77], [7.27, 0.01, 4.14], [8.88, 5.31, 7.17], [3.93, 3.17, 8.66], [6.0, 0.25, 0.34], [7.68, 8.63, 1.71], [10.81, 4.16, 9.39], [4.67, 3.22, 1.73], [9.12, 3.03, 2.72]]}}, "density": {"method": "The volume that VASP's r²SCAN+rVV10 gave after the learned potential's quench.", "known_error": "It was 4% from the measured density (root mean square) in 45 oxide glasses and dense films.", "g_per_cm3": 5.76}, "thermal_conductivity": {"method": "Calculated by the harmonic theory of Allen and Feldman, in r²SCAN+rVV10 without spin, by our plane-wave PAW DFT code. That relaxed the cell's atoms again at its volume, to 0.003 eV/Å, and found its force constants by perturbation theory, at 500 eV and Γ. They were interpolated to 4×4×4 wavevectors, with the long-ranged forces of the Born charges. A mode's diffusivity sums its couplings to the others by the heat flux, and we gave that sum's delta function a Gaussian's standard deviation of 1.1 meV, which is four spacings of the lower half of the modes. The modes have Bose–Einstein statistics, and the structure is frozen at every temperature. Anharmonicity, the long free paths of sound waves, any electrons' heat and a film's interfaces are left out.", "known_error": "It usually reads low, and it failed its check on films. For about 55 bulk oxide glasses at room temperature, it gave a median 0.8 of the measured value, and 0.65 to 1.1 for eight in ten. About a quarter of those were measured as diffusivities, which we multiplied by our own heat capacities. For 19 oxide and nitride films the median was 0.8 too, but that range was 0.5 to 1.6, and it predicted the changes between one laboratory's films no better than assuming none. In–Zn and In–Ga–Zn oxides read 0.45 to 0.75, and no oxide of Hf or Zr could be checked. Other temperatures are nearly unchecked, and the cold values can be much lower still, as Si₃N₄'s was at 100 K.", "cautions": ["Some of these results are doubtful; see the notes after them."], "at_300_k_w_per_m_k": 1.02, "along_x_y_and_z_at_300_k_w_per_m_k": [1.04, 0.984, 1.02], "by_temperature_w_per_m_k": {"100 K": 0.508, "150 K": 0.712, "200 K": 0.853, "250 K": 0.95, "300 K": 1.02, "400 K": 1.1, "500 K": 1.14, "600 K": 1.17}, "notes_on_the_results": {"cautions": ["In this cell, the Bragg reflections are near or over our limit for a glass, so there may be some crystalline order."]}}, "dielectric_response": {"method": "Perturbation theory in r²SCAN+rVV10 by our DFT code, on a shifted 2×2×2 mesh, with the ions' part from the harmonic modes at Γ. One soft mode can dominate that part in a cell.", "known_error": "These weren't themselves checked against measurements. In 356 oxide cells both constants were a median 2% above those of a method in VASP, whose static constant erred by about 25% against measured oxides. That one was 1.6 to 1.8 times too high for five of nine films with much La or Zr, and only 0.4 to 0.6 of the four highest measured constants, those of Nb₂O₅, SrTa₂O₆, LaLuO₃ and a bismuth borate.", "electronic_dielectric_constant": 4.74, "static_dielectric_constant": 24.2, "mean_born_charges_e": {"Hf": 4.89, "N": -3.2, "O": -2.6, "Y": 3.97, "Zr": 5.08}}, "notes_on_the_results": {"remarks": ["2 of the 6 melts showed Bragg peaks at first, and ended amorphous only when cooled again, faster."]}, "run_times": ["r²SCAN+rVV10 relaxation, perturbation theory with a field and Allen–Feldman sums in our DFT code (99 atoms): 642 s on 16 vCPUs (AMD EPYC)."]}